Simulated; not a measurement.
{"formula": "La(CN2)F", "space_group": "Cmcm", "property": "a calculation that gave no result", "of": {"calculation": "the study of a defect", "settings": {"put": "Yb", "on": "La", "light": true}}, "method": {"name": "the study of a defect, for the crystal as relaxed in r²SCAN", "program": "VASP 6.6.1"}, "notes": ["The remaining notes are on the crystal's structure and ground state.", "The gap in r²SCAN is typically 20 to 30% too narrow, by our tests."], "structure": {"cell": {"a": 3.877, "b": 8.736, "c": 7.84}, "sites": [["La", "4c", 0, 0.2774, 0.25], ["C", "4a", 0, 0, 0], ["N", "8f", 0, 0.1316, 0.5525], ["F", "4c", 0, 0.5822, 0.25]], "relaxed_in": "r²SCAN", "starting_structure": "a calculated one from the Materials Project"}, "ground_state": {"method": "r²SCAN", "program": "our DFT code", "energy_above_hull_meV_per_atom": 0, "magnetic_order": "none"}, "notes_on_the_results": {"notes": ["Its levels aren't settled, since at a charge of +1 and −1 a run didn't finish or didn't settle."]}, "run_times": {"this_calculation": ["Our DFT code, r²SCAN single point (10 atoms, 80 k-points): 5 s on 4 vCPUs (AMD EPYC).", "Our DFT code, HSE06 single point with band energies (10 atoms, 75 k-points, bands at 1 k-point): 33 s on 16 vCPUs (AMD EPYC).", "Our DFT code, r²SCAN single point with band energies (10 atoms, 144 k-points, bands at 4 k-points): 6 s on 4 vCPUs (AMD EPYC).", "Our DFT code, r²SCAN DFPT Γ-point phonons, permittivity and Born charges with their ground state (10 atoms, 80 k-points, further k-points of its own for the field's response): 18 s on 16 vCPUs (AMD EPYC)."]}}